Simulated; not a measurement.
{"formula": "Ca3CuAg", "space_group": "P2_1/m", "property": "Bader charges", "method": {"name": "r²SCAN, with Bader's analysis of the density", "program": "our DFT code", "known_error": "In our tests on over 100 crystals, our DFT code's and VASP's mean charges of an element differed by 0.01 e in the median, and by about 0.3 e at most, in perchlorates, where our DFT code's match a calculation with all the electrons."}, "notes": ["Sites are numbered by element in the order of the structure's list, and are given only where an element's atoms differ by 0.05 e or more.", "A Bader charge is not an oxidation state: in a salt it's usually smaller, and in an alloy it also counts how the atoms share the space.", "Our own script averages the atoms' charges, and gives any maximum of the density on a bond between two like atoms of a non-metal or metalloid to those atoms.", "Electrons between the atoms, as in an electride, count as an atom's unless the density has a maximum there."], "values": {"mean_charges_e": {"Ca": 1.25, "Cu": -1.38, "Ag": -2.35}, "charges_of_unlike_sites_e": {"Ca1": 1.26, "Ca2": 1.17, "Ca3": 1.31}, "mean_basin_volumes_Å3": {"Ca": 17.9, "Cu": 32.0, "Ag": 53.7}}, "structure": {"cell": {"a": 8.096, "b": 4.24, "c": 8.604, "beta": 109.14}, "sites": [["Ca", "2e", 0.0808, 0.25, 0.2332], ["Ca", "2e", 0.3092, 0.25, 0.9256], ["Ca", "2e", 0.6503, 0.25, 0.412], ["Cu", "2e", 0.0494, 0.25, 0.5693], ["Ag", "2e", 0.6415, 0.25, 0.7989]], "relaxed_in": "r²SCAN", "starting_structure": "a calculated one from the Alexandria database"}, "ground_state": {"method": "r²SCAN", "program": "our DFT code", "energy_above_hull_meV_per_atom": 13, "magnetic_order": "none"}, "run_times": {"this_property": ["Our DFT code, r²SCAN single point with Bader charges (10 atoms, 320 k-points): 16 s on 16 vCPUs (AMD EPYC)."]}}